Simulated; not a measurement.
{"formula": "LiGeNbO5", "space_group": "Pnma", "property": "relaxed structure and formation energy", "method": {"name": "r²SCAN", "program": "dft", "known_error": "On oxides and halides in our tests, it missed measured formation enthalpies by 0.07 eV per atom and volumes by 1% on average. Its competing phases and elements may have used any of our builds. Put on one zero, their energies agreed within 0.13 meV per atom in nine of ten, but about one magnetic run in fifty ended in another state."}, "notes": ["A learned potential took the relaxation's first steps, and DFT finished it. No distortion of lower symmetry was looked for, except any that an order of spins or orbitals brings, so the crystal may be unstable against one.", "The hull is built from a list of measured and predicted phases of these elements, in the same method. Most of those were relaxed by a learned potential and then loosely by DFT, which in a few left the potential's cell as it was.", "In our tests the cohesive energies of 22 transition metals missed by 0.4 eV per atom on average, and a compound carries its elements' errors in proportion.", "A label such as O1 counts that element's sites, in the structure's order.", "The formation energy is relative to bcc Li, diamond Ge, bcc Nb and O₂ molecules.", "Our list of phases has no other structure of this formula, so none was compared.", "In a wide-gap oxide of Ti, V, Nb, Ta, Mo or W, the gap in r²SCAN is typically 0 to 15% below the measured edge of absorption, by our tests."], "values": {"formation_energy_eV_per_atom": -2.425, "energy_above_hull_meV_per_atom": 5, "cohesive_energy_eV_per_atom": 5.69, "band_gap_eV": 4.12, "gap_is_direct": false, "least_direct_gap_eV": 4.29, "density_g_per_cm3": 4.28, "volume_Å3_per_atom": 12.26, "magnetic_order": "none", "dimensions_of_bonding": 3, "is_polar": false, "nearest_neighbours_Å": {"Ge–O": 1.74, "Nb–O": 1.8, "Li–O": 2.01}, "neighbours": {"Li": "6 O (2 at 2.01, 2 at 2.21 and 2 at 2.26 Å) [LiO₆ octahedron, uneven bonds, angles 72 to 108°]", "Ge": "4 O (2 at 1.74, 1 at 1.75 and 1 at 1.76 Å) [GeO₄ tetrahedron]", "Nb": "6 O at 1.80 to 2.30 Å [NbO₆ octahedron, uneven bonds, angles 74 to 101°]", "O1": "2 Nb at 1.80 and 2.30 Å and 2 Li at 2.26 Å", "O2": "1 Ge at 1.75 Å, 1 Nb at 2.06 Å and 2 Li at 2.21 Å", "O3": "1 Ge at 1.76 Å and 1 Nb at 1.90 Å (Ge–O–Nb 150°)", "O4": "1 Ge at 1.74 Å, 1 Nb at 1.99 Å and 1 Li at 2.01 Å"}, "shortest_distances_of_other_pairs_Å": {"Li–Nb": 2.93, "Li–Li": 3.36, "Li–Ge": 3.39, "Ge–Nb": 3.44, "Nb–Nb": 3.9}, "lowest_mixture_of_other_formulas": [{"formula": "LiNbO3", "space_group": "R3c", "share_of_atoms": 0.625, "formation_energy_eV_per_atom": -2.797, "structure_is_from": "the Materials Project"}, {"formula": "GeO2", "space_group": "P4_2/mnm", "share_of_atoms": 0.375, "formation_energy_eV_per_atom": -1.818, "structure_is_from": "the Materials Project"}], "energy_above_that_mixture_meV_per_atom": 5}, "measured": ["Measured at an unlisted temperature: a = 7.738 Å, b = 6.706 Å and c = 7.512 Å (Izvestiya Akademii Nauk SSSR, Neorganicheskie Materialy 27, 1899, 1991; COD 1536404). The relaxed volume is 0.6% larger. In the measured cell, the relaxed fractional coordinates put every atom within 0.02 Å of its measured place.", "The measured electronic permittivity is 4.38, along a, at room temperature, from a fit to infrared reflectance, on a single crystal (Yakovlev et al., Physics of the Solid State, 2024). In this crystal's measurements the axes have been renamed where needed, so that they should be the calculated cell's. The papers may name them otherwise.", "The measured electronic permittivity is 4.79, along b, at room temperature, from a fit to infrared reflectance, on a single crystal (Yakovlev et al., Physics of the Solid State, 2024). In this crystal's measurements the axes have been renamed where needed, so that they should be the calculated cell's. The papers may name them otherwise.", "The measured electronic permittivity is 4.4, along c, at room temperature, from a fit to infrared reflectance, on a single crystal (Yakovlev et al., Physics of the Solid State, 2024). In this crystal's measurements the axes have been renamed where needed, so that they should be the calculated cell's. The papers may name them otherwise.", "Measured: volume 12.18 Å³/atom (diffraction)."], "structure": {"cell": {"a": 7.77, "b": 6.713, "c": 7.519}, "sites": [["Li", "4a", 0, 0, 0], ["Ge", "4c", 0.1304, 0.25, 0.3671], ["Nb", "4c", 0.3381, 0.25, 0.7729], ["O", "4c", 0.1148, 0.25, 0.8369], ["O", "4c", 0.3152, 0.25, 0.4997], ["O", "4c", 0.444, 0.25, 0.0008], ["O", "8d", 0.1245, 0.0399, 0.232]], "relaxed_in": "r²SCAN", "before_relaxation": {"source": "a measured one from the Crystallography Open Database", "space_group": "Pnma", "cell": {"a": 7.738, "b": 6.706, "c": 7.512}, "sites": [["Li", "4a", 0, 0, 0], ["Ge", "4c", 0.1297, 0.25, 0.3671], ["Nb", "4c", 0.3386, 0.25, 0.7733], ["O", "4c", 0.1153, 0.25, 0.8358], ["O", "4c", 0.314, 0.25, 0.5007], ["O", "4c", 0.443, 0.25, 0.0014], ["O", "8d", 0.1244, 0.0395, 0.2329]]}}, "notes_on_the_results": {"notes": ["Through its 6 O, Li shares faces with 2 Nb, edges with 2 Li, and corners with 4 Ge and 2 Nb. Through its 4 O, Ge shares corners with 4 Li and 4 Nb. Through its 6 O, Nb shares faces with 2 Li, and corners with 2 Li, 4 Ge and 2 Nb (Nb–O–Nb 143°).", "The relaxed crystal is itself among the listed phases, one from the Materials Project, and the Materials Project or the COD lists a sample in its space group.", "No moments survive from a start with parallel spins.", "The band gap is indirect, from the zone-boundary point k = (0, 0, 0.5) to the zone-boundary point k = (0, 0.5, 0). The least direct gap lies at a point near k = (0, 0.42, 0.42). Here k is in the reciprocal axes of the conventional cell."]}, "run_times": {"relaxation_and_ground_state": ["The learned potential PET-MAD, first guess at the structure, which DFT may not use (32 atoms): 14 s on 4 vCPUs (AMD EPYC).", "r²SCAN single point, 2 runs (32 atoms): 10 s (36 k-points, spin-polarised) and 13 s (96 k-points) on 16 vCPUs (AMD EPYC).", "r²SCAN relaxation (32 atoms, 36 k-points, 5 steps): 16 s on 16 vCPUs (AMD EPYC).", "r²SCAN single point with band energies, 4 runs (32 atoms, 36 k-points): from 9 s (bands at 13 k-points) to 11 s (bands at 14 k-points) on 16 vCPUs (AMD EPYC), summing to 41 s.", "Together these used 22 vCPU-minutes."]}}